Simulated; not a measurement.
{"formula": "BaTiS3", "space_group": "Pnma", "property": "band gap", "method": {"name": "HSE06, without phonons or spin–orbit coupling, but for the values that name the coupling", "program": "dft", "known_error": "In our tests on 27 semiconductors to which it gave under 1 eV, HSE06 missed the measured gap by 0.2 eV on average."}, "notes": ["HSE06's band edges were sought on its k-mesh, at points where the ground state's bands lie at or near their edges, and where its own levels pointed to a narrower gap. So a place that symmetry doesn't fix is usually taken from those bands, and is only rough.", "The change that spin–orbit coupling makes to the gap is from HSE06 made self-consistent with it.", "Coordinates of k are in the reciprocal axes of the conventional cell."], "caution": "The crystal's structure or ground state is in some doubt; see the notes after the results.", "values": {"band_gap_eV": 0.7, "gap_type": "indirect", "valence_top_at": "near k = (0, 0.34, 0)", "conduction_bottom_at": "Γ", "least_direct_gap_eV": 0.74, "least_direct_gap_at": "Γ", "band_gap_with_spin_orbit_eV": 0.7, "gap_type_with_spin_orbit": "indirect, but nearly direct", "least_direct_gap_with_spin_orbit_eV": 0.71}, "measured": ["Measured on BaTiS3 (quasi-1D hexagonal, P63cm): band gap 0.35 eV (polarised infrared transmission).", "Measured on BaTiS3 (quasi-1D hexagonal, P63cm): band gap 0.28 eV (optical absorption).", "Measured on BaTiS3 (hexagonal room-temperature phase, P63cm): band gap 0.3 eV (300 K, scanning tunnelling spectroscopy)."], "structure": {"cell": {"a": 6.794, "b": 9.611, "c": 6.859}, "sites": [["Ba", "4c", 0.0149, 0.25, 0.4982], ["Ti", "4a", 0, 0, 0], ["S", "4c", 0.001, 0.25, 0.9577], ["S", "8d", 0.2339, 0.522, 0.7349]], "relaxed_in": "r²SCAN", "starting_structure": "a calculated one from the Alexandria database"}, "ground_state": {"method": "r²SCAN", "program": "dft", "energy_above_hull_meV_per_atom": 54, "band_gap_eV": 0.24, "magnetic_order": "none"}, "notes_on_the_results": {"notes": ["At their nearest, the two edges' k-points lie 0.22 Å⁻¹ apart.", "The remaining notes are on the crystal's structure and ground state.", "The crystal lies 54 meV per atom above another structure of this formula, one from Alexandria in space group Cc.", "Another structure of this formula, one from the Materials Project in space group P6_3/mmc, lies 40 meV per atom below the crystal."]}, "run_times": {"this_property": ["HSE06 single point with band energies, 2 runs (20 atoms, 32 k-points, bands at 4 k-points): 29 to 32 s each on 32 vCPUs (Intel Xeon).", "HSE06 single point with band energies, 2 runs (20 atoms, 8 k-points): 23 s (bands at 4 k-points) and 24 s (bands at 5 k-points) on 16 vCPUs (Intel Xeon).", "HSE06 single point (20 atoms, 32 k-points): 21 s on 32 vCPUs (Intel Xeon).", "HSE06 single point (20 atoms, 8 k-points): 21 s on 16 vCPUs (Intel Xeon).", "r²SCAN+SOC single point with band energies (20 atoms, 36 k-points, with a search for the band edges over many further k-points): 25 s on 16 vCPUs (Intel Xeon).", "HSE06+SOC single point with band energies, 2 runs (20 atoms, 8 k-points): 76 s (bands at 1 k-point) and 89 s (bands at 4 k-points) on 32 vCPUs (Intel Xeon).", "Together these used 2.6 vCPU-hours."]}}